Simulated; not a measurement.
{"formula": "Hf4C2S", "space_group": "R-3m", "property": "relaxed structure and formation energy", "method": {"name": "r²SCAN", "program": "dft", "known_error": "On alloys and other crystals with few anions or none in our tests, it missed measured formation enthalpies by 0.05 eV per atom and volumes by 1.5% on average. Its competing phases and elements may have used any of our builds. Put on one zero, their energies agreed within 0.13 meV per atom in nine of ten, but about one magnetic run in fifty ended in another state."}, "notes": ["A learned potential took the relaxation's first steps, and DFT finished it. No distortion of lower symmetry was looked for, except any that an order of spins or orbitals brings, so the crystal may be unstable against one.", "The values with spin–orbit coupling rest on a further run, with no atom moved and the spins started along c. All the others leave it out.", "The hull is built from a list of measured and predicted phases of these elements, in the same method. Most of those were relaxed by a learned potential and then loosely by DFT, which in a few left the potential's cell as it was.", "In our tests the cohesive energies of 22 transition metals missed by 0.4 eV per atom on average, and a compound carries its elements' errors in proportion.", "The states at the Fermi level are averaged over about 0.1 eV.", "A label such as Hf1 counts that element's sites, in the structure's order.", "Our list of phases has no other structure of this formula, so none was compared."], "caution": "Some of these results are doubtful; see the notes after them.", "values": {"formation_energy_eV_per_atom": -1.144, "energy_above_hull_meV_per_atom": 39, "cohesive_energy_eV_per_atom": 7.38, "band_gap_eV": 0.0, "states_at_fermi_level_per_eV_per_atom": 0.26, "unenhanced_sommerfeld_coefficient_mJ_per_K2_per_mol_of_atoms": 0.62, "density_g_per_cm3": 11.73, "volume_Å3_per_atom": 15.58, "magnetic_order": "ferromagnetic", "kind_of_order_is_decided_in_this_method": false, "net_moment_μB_per_formula_unit": 0.33, "formation_energy_with_spin_orbit_eV_per_atom": -1.142, "band_gap_with_spin_orbit_eV": 0.0, "states_at_fermi_level_with_spin_orbit_per_eV_per_atom": 0.27, "dimensions_of_bonding": 3, "is_polar": false, "nearest_neighbours_Å": {"Hf–C": 2.25, "Hf–S": 2.67}, "neighbours": {"Hf1": "3 C at 2.33 Å and 12 Hf (3 at 3.12, 3 at 3.30 and 6 at 3.35 Å)", "Hf2": "3 C at 2.25 Å, 3 S at 2.67 Å and 9 Hf (3 at 3.12 and 6 at 3.35 Å) [HfC₃S₃ octahedron, angles 78 to 96°]", "C": "6 Hf (3 at 2.25 and 3 at 2.33 Å)", "S": "6 Hf at 2.67 Å"}, "lowest_mixture_of_other_formulas": [{"formula": "Hf2CS", "space_group": "P6_3/mmc", "share_of_atoms": 0.571, "formation_energy_eV_per_atom": -1.489, "structure_is_from": "the Materials Project"}, {"formula": "Hf3C2", "space_group": "Fddd", "share_of_atoms": 0.357, "formation_energy_eV_per_atom": -0.929, "structure_is_from": "Alexandria"}, {"formula": "Hf", "share_of_atoms": 0.071}], "energy_above_that_mixture_meV_per_atom": 39}, "structure": {"cell": {"a": 3.345, "c": 33.751}, "sites": [["Hf", "6c", 0, 0, 0.1271], ["Hf", "6c", 0, 0, 0.2789], ["C", "6c", 0, 0, 0.4218], ["S", "3a", 0, 0, 0]], "relaxed_in": "r²SCAN", "before_relaxation": {"source": "a calculated one from the Alexandria database", "space_group": "R-3m", "cell": {"a": 3.35, "c": 33.876}, "sites": [["Hf", "6c", 0, 0, 0.1267], ["Hf", "6c", 0, 0, 0.2792], ["C", "6c", 0, 0, 0.422], ["S", "3a", 0, 0, 0]]}}, "notes_on_the_results": {"notes": ["Through its 3 C, Hf1 shares edges with 3 Hf, and corners with 9 Hf (Hf–C–Hf 92 to 177°). Through its 3 C and 3 S, Hf2 shares edges with 12 Hf, and corners with 6 Hf (Hf–C/S–Hf 177 to 180°).", "The formation energy is relative to hcp Hf, graphite and orthorhombic S₈.", "The magnetic order is undecided, since a rougher run with opposed spins, which are slight within the atomic spheres, ended near or below parallel spins and wasn't followed up. DFT often gives a metal weak moments that the real one lacks, so this one's may not be real.", "Its electrons could fill whole bands, but these overlap the next by at least 1.18 eV."]}, "run_times": {"relaxation_and_ground_state": ["The learned potential PET-MAD, first guess at the structure, which DFT may not use (7 atoms): 10 s on 4 vCPUs (AMD EPYC).", "r²SCAN single point, 7 runs: from 9 s (7 atoms, 100 k-points, spin-polarised) to 24 s (14 atoms, 196 k-points, spin-polarised, light settings) on 4 vCPUs (AMD EPYC), summing to 1.7 min.", "r²SCAN single point, 3 runs (spin-polarised): from 12 s (7 atoms, 1,024 k-points) to 38 s (14 atoms, 196 k-points, light settings) on 16 vCPUs (AMD EPYC), summing to 64 s.", "r²SCAN relaxation (7 atoms, 432 k-points, spin-polarised, 6 steps): 16 s on 16 vCPUs (AMD EPYC).", "r²SCAN single point with band energies (7 atoms, 1,024 k-points, bands at 208 k-points, spin-polarised): 19 s on 16 vCPUs (AMD EPYC).", "r²SCAN single point with density of states (7 atoms, 196 k-points, 1,568-point k-mesh for the density of states, spin-polarised): 13 s on 16 vCPUs (AMD EPYC).", "r²SCAN+SOC single point with density of states (7 atoms, 196 k-points, 1,568-point k-mesh for the density of states): 25 s on 16 vCPUs (AMD EPYC).", "Together these used 44 vCPU-minutes."]}}